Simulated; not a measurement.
{"formula": "PuICl6", "space_group": "C2/m", "property": "orbital make-up of the electronic states", "method": {"name": "r²SCAN+rVV10, with Löwdin's projections of the states", "program": "our DFT code", "known_error": "In our tests on 61 crystals, our DFT code and VASP agreed within 0.05 eV on a centre and 1 point on a share nine times in ten, but another choice of orbitals often changes a share by 10 to 60% of itself, and typically moves a centre by 0.1 eV, or by 0.3 for an early metal's d and 0.7 for a metal's p."}, "notes": ["Our DFT code projects the states on free atoms' orbitals, made orthogonal by Löwdin's method, and our own script averages over energy, so counts and shares are approximate.", "A shell's centre is the mean energy of the middle 80% of its filled states, over all its element's atoms, and its marks are the means around their 10% and 90% points. Its count includes its share of the bonds, so a formally empty shell has one too.", "Energies are from the valence-band top, and states are counted down to −12 eV, or −17 for Pu 6d, I 5p and Cl 3p. A shell may have gaps between its marks, so its centre is a mean and needn't be a level. Weight in a distant band can pull a mark far out, and the centre too.", "In reality the 5f states of Pu are much changed by spin–orbit coupling and by correlation, which are left out, so their figures are only a rough guide.", "The shares of the highest filled and the lowest empty state are means over any states that are degenerate with them. Those within 0.3 eV can differ, since a flatter band nearby can outweigh that state.", "The rest of the states lies in shells that aren't named, such as most elements' outer s, or in no orbital, as between the atoms. Most metals' empty p shells aren't projected on, so their neighbours' counts and shares take in part of that weight.", "The d shell of Pu is wide enough to take in part of the neighbours' states, so its weight in the filled states can be too high.", "These states are calculated without spin–orbit coupling, which would split I 5p, and could mix or swap the make-up of the band edges.", "The remaining notes are on the crystal's structure and ground state.", "A partly filled 5f shell has several states in r²SCAN, and a calculation can end in one that is up to 0.1 eV per atom above the lowest, with another gap and another ranking of the magnetic orders.", "r²SCAN puts the filled 5f levels of plutonium too high and the empty ones too low, so the real gap may be much wider than r²SCAN's, as it was by 1.5 to 2 eV in our tests of three dioxides.", "The ground state's band edges weren't searched for again with spin–orbit coupling, so its gap with that may be too wide. The ground state's two gaps alone don't show whether spin–orbit coupling has inverted the bands.", "r²SCAN+rVV10 can choose the wrong magnetic order, or give one to a crystal that really has none."], "caution": "The crystal's structure or ground state is in some doubt; see the notes after the results.", "structure": {"cell": {"a": 15.474, "b": 9.38, "c": 10.914, "beta": 133.71}, "sites": [["Pu", "4e", 0.25, 0.25, 0], ["I", "4f", 0.25, 0.25, 0.5], ["Cl", "4i", 0.1486, 0, 0.4089], ["Cl", "4i", 0.2276, 0, 0.0905], ["Cl", "8j", 0.0672, 0.3186, 0.9305], ["Cl", "8j", 0.1265, 0.1793, 0.7033]], "relaxed_in": "r²SCAN+rVV10", "starting_structure": "a calculated one from the Alexandria database"}, "values": {"filled_shells": {"Pu 6d": {"electrons_per_atom": 2.4, "centre_eV": null, "lower_mark_eV": null, "upper_mark_eV": -2.4}, "Pu 5f": {"electrons_per_atom": 4.9, "centre_eV": -2.11, "lower_mark_eV": -3.0, "upper_mark_eV": -1.1}, "I 5p": {"electrons_per_atom": 4.7, "centre_eV": -1.29, "lower_mark_eV": -4.7, "upper_mark_eV": -0.2}, "Cl 3p": {"electrons_per_atom": 5.2, "centre_eV": -2.58, "lower_mark_eV": -3.9, "upper_mark_eV": -1.4}}, "shares_within_0.3_eV_of_the_valence_band_top_percent": {"I 5p": 70, "Cl 3p": 25, "Pu 5f": 4, "the rest": 1}, "shares_within_0.3_eV_of_the_conduction_band_bottom_percent": {"Pu 5f": 78, "Cl 3p": 19, "I 5p": 1, "the rest": 2}, "shares_of_the_highest_filled_state_percent": {"I 5p": 71, "Cl 3p": 28}, "shares_of_the_lowest_empty_state_percent": {"Pu 5f": 88, "Cl 3p": 8, "I 5p": 3, "the rest": 1}}, "ground_state": {"method": "r²SCAN+rVV10", "program": "our DFT code", "energy_above_hull_meV_per_atom": 173, "magnetic_order": "antiferromagnetic"}, "notes_on_the_results": {"notes": ["Part of Pu 6d lies far down, among the s bands, which pull its lower mark down to −15.0 eV, and can pull its centre too, which comes out at −6.06 eV, so neither is given as a value.", "The remaining notes are on the crystal's structure and ground state.", "The crystal's relaxation moved far from the starting structure.", "The ground state's moments on plutonium are the spins alone, without the orbital moments that spin–orbit coupling brings. The real moments on plutonium, and their order, may be quite different, or they may vanish."]}, "run_times": {"this_property": ["Our DFT code, r²SCAN+rVV10 single point with density of states (32 atoms, 48 k-points, 196-point k-mesh for the density of states, spin-polarised): 17 min on 32 vCPUs (Intel Xeon)."]}}